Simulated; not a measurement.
{"step": "AlH2F* → AlH2* + F*", "face": "γ-TiAl(110)", "about": "Part of a network of reactions for the thermal atomic layer deposition of TiAl on itself. The slab was cut from the crystal at rev-vdW-DF2's lattice (a = 2.808, c = 4.064 Å), and is 8.4 Å thick, with its lowest 57% of atoms held and Al outermost. Its indices are those of the usual four-atom cell, whose a is √2 times that one. In rev-vdW-DF2 it had the lowest surface energy, by only 1 to 3%, of 8 endings of 5 low-index faces that aren't polar, each in its smallest cell, at chemical potentials midway between those of the film's equilibria with its two neighbouring solids. In rev-vdW-DF2's tests of this slab with Cl, CO and an adatom, a finer k-mesh than the energies' moved an energy of adsorption by up to 0.02 eV (1.3%), a wider cell (where the site was the same) by 0.02 eV (1.4%), and more held layers by 0.09 eV (6.0%), where the percentages are of those energies' mean size. The film is taken to be this form of the crystal, though it may grow in another, or be amorphous. The clean slab has no moment in rev-vdW-DF2, but r²SCAN+rVV10 has a magnetic state that is 5 meV an atom lower, which isn't used.", "method": "Plane-wave PAW DFT in our DFT code. rev-vdW-DF2 made the structures and vibrations, from starts that learned potentials proposed, and r²SCAN+rVV10, optB88-vdW and RPBE are single points on those structures. optB88-vdW is close kin to rev-vdW-DF2, so their agreement shows little, and RPBE has no dispersion, so it binds large fragments too weakly. A star marks what is adsorbed. Each fragment is alone in its cell on a clean face, where a film that grows is crowded and rough. Energies are electronic, with no zero-point energy unless they say so. The slab is Al48Ti36, with its lowest 48 atoms held, in a cell of 1.37 nm² by 25 Å, with a dipole correction. Its k-mesh is 2×2 shifted for structures and 3×3 for energies, which are extrapolated from a Gaussian smearing of 0.2 eV. Each energy had a search for lower electronic states. rev-vdW-DF2's also tested for a magnet, and the other methods have spin only where it found one. Wavenumbers are with the slab held still, so by the reduced mass the stretch of a bond to one of its atoms is too low, by up to about half where that atom is much the lighter. Reactants and products are each at their lowest found, and apart, from runs that aren't among those timed here. Free molecules and solids were relaxed in rev-vdW-DF2 too, in cells and meshes of their own, and each method has one cutoff for them and the slab. Atoms count as bonded within 1.22 times the sum of their covalent radii plus 0.1 Å, and hollows of different stacking aren't told apart.", "search": "The learned potential PET-MAD began 18 scans and 40 guesses with the bonds half made, and refined the lowest, which it also tried at 24 other places. Another learned potential climbed from 32 copies of the lowest tops. DFT tried 3 of the lowest paths, and a lower one may exist. Moves between sites and conformers are taken to be faster than the step. One calculator jumped between all these structures, which is the likely cause of any warning on its trajectory's energy.", "known_errors": ["Against 15 barriers of small molecules on Ru, Rh, Ir and NiAl, derived from measurements (three are those of functionals that match molecular beams, one of them RPBE), the mean absolute error was 0.41 eV (46% of the mean size) in rev-vdW-DF2, 0.50 (55%) in r²SCAN+rVV10, 0.35 (39%) in optB88-vdW and 0.16 (18%) in RPBE. On average rev-vdW-DF2 put the 7 from the gas 0.56 eV (77%) too low, the 5 splittings on the surface 0.29 eV (31%) too low and the 3 recombinations 0.28 eV (22%) too high. In rev-vdW-DF2, 29 differences between them of over 0.2 eV (0.87 on average) were 58% off, and 86% had the right sign. So rev-vdW-DF2 missed our pass mark (0.2 eV and 25%, with differences under 50% off and 85% right in sign). RPBE met it. Trends between faces are barely tested. No measured case had a halogen, a precursor or a large ligand, or was on Mo or a silicide.", "In all 26 whole reactions that were checked against tabulated enthalpies (of metal halides, carbonyls and RuO₄), all four methods put the way from the gaseous precursor to the film too far uphill, by a mean 1.6 to 1.9 eV a molecule (47% to 57% of the mean size). Their spread doesn't show this error, and how it's shared among the steps is unknown.", "A random 162 steps were searched again on PET-MAD alone, about three times as hard and from another seed. In rev-vdW-DF2 its top was over 0.1 eV lower (about 14% of a typical barrier) in 24, and that much higher in 11. Only 10 of the lower ones were converged saddles that lead to the products, and those were at most 0.5 eV lower.", "As a test of the program alone, VASP made r²SCAN+rVV10 single points on the same structures for 1099 steps of smaller fragments without spin. Its barriers differed from our DFT code's by a mean 0.004 eV (0.6% of their mean size), and by at most 0.03."], "outcome": "The top is a saddle that was converged on DFT's forces, with a negative curvature along its mode. DFT relaxations from its two sides gave the structures before and after it. Those could stop at 0.05 eV/Å, so either may be a shelf and no true minimum.", "top_above_the_reactants_eV": {"rev-vdW-DF2": 0.61, "r²SCAN+rVV10": 0.68, "optB88-vdW": 0.56, "RPBE": 0.54, "range": "0.14 eV, 23% of their mean size (0.12 eV without RPBE)"}, "top_above_the_free_molecule_eV": {"rev-vdW-DF2": -1.38, "r²SCAN+rVV10": -1.6, "optB88-vdW": -1.36, "RPBE": -1.01, "range": "0.59 eV, 44% of their mean size (0.24 eV without RPBE)", "signs": "agree"}, "reaction_energy_eV": {"rev-vdW-DF2": 0.48, "r²SCAN+rVV10": 0.53, "optB88-vdW": 0.45, "RPBE": 0.48, "range": "0.08 eV, 16% of their mean size (0.08 eV without RPBE)", "signs": "agree"}, "rates": {"about": "By transition-state theory, at kT/h over the highest in free energy of the top and the two sides, with no tunnelling, diffusion or count of equivalent paths. Where two fragments meet, a constant is per site, and is to be multiplied by both coverages. The adsorbate's atoms vibrate harmonically on a rigid slab, with imaginary modes and those under 50 cm⁻¹ raised to that, which understates the entropy of what is loosely bound.", "°C": [200, 300, 400], "forward": {"rev-vdW-DF2_zero_point_change_to_the_top_eV": -0.06, "rev-vdW-DF2_prefactor_over_the_top_at_300_°C_per_s": "5.6e+12", "log10_rate_constant_per_s": {"rev-vdW-DF2": [6.8, 7.9, 8.7], "r²SCAN+rVV10": [6.1, 7.3, 8.2], "optB88-vdW": [7.3, 8.3, 9.0], "RPBE": [7.5, 8.5, 9.2], "range": [1.4, 1.2, 1.0], "range_without_RPBE": [1.2, 1.0, 0.8]}}, "backward": {"rev-vdW-DF2_zero_point_change_to_the_top_eV": 0.0, "rev-vdW-DF2_prefactor_over_the_top_at_300_°C_per_s": "7.0e+12", "log10_rate_constant_per_s": {"rev-vdW-DF2": [11.5, 11.8, 11.9], "r²SCAN+rVV10": [11.3, 11.6, 11.8], "optB88-vdW": [11.7, 11.9, 12.0], "RPBE": [12.2, 12.4, 12.4], "range": [0.9, 0.8, 0.6], "range_without_RPBE": [0.4, 0.3, 0.2]}}, "from_the_gas": {"about": "Of an ideal gas that is trapped at every collision, and then either leaves or takes this step, on 15 sites a nm².", "collisions_per_site_and_s_at_10_Pa": [12000.0, 11000.0, 9800.0], "log10_chance_per_collision": {"rev-vdW-DF2": [0.0, 0.0, 0.0], "r²SCAN+rVV10": [0.0, 0.0, 0.0], "optB88-vdW": [0.0, 0.0, 0.0], "RPBE": [0.0, 0.0, 0.0], "range": [0.0, 0.0, 0.0], "range_without_RPBE": [0.0, 0.0, 0.0]}}}, "in_rev-vdW-DF2": {"apart": {"AlH2F*": "Al to 4 Al and 1 Ti; H to 1 Al and 2 Ti; H to 1 Al", "AlH2*": "Al to 4 Al and 1 Ti; H to 1 Al", "F*": "F to 2 Al"}, "along_the_path": {"before": {"eV_against_the_top_on_the_structures_mesh": -0.46, "parting_Al1–F2_Å": 1.87, "bonded": "Al to 3 Al and 1 Ti; F to 1 Al; H to 1 Al"}, "top": {"eV_against_the_top_on_the_structures_mesh": 0.0, "parting_Al1–F2_Å": 2.48, "bonded": "Al to 4 Al and 1 Ti; F to 1 Al; H to 1 Al"}, "after": {"eV_against_the_top_on_the_structures_mesh": -0.03, "parting_Al1–F2_Å": 3.06, "bonded": "Al to 3 Al and 1 Ti; F to 1 Al; H to 1 Al"}}, "at_the_top": {"bonds_to_the_slab_Å": {"Al1–Al(s)": [2.68, 2.82, 2.99, 3.12], "Al1–Ti(s)": [2.72], "F2–Al(s)": [1.73], "H3–Al(s)": [1.68]}, "own_bonds_Å": {"Al1–H3": 1.87, "Al1–H4": 1.59}, "bader_charge_e": -1.38, "bader_charges_e": {"Al1": 1.08, "F2": -0.94, "H3": -0.87, "H4": -0.66}, "work_function_eV": {"clean": 4.29, "with_it": 4.75}, "d_band_centre_of_the_bonded_atoms_when_clean_eV": 1.13, "largest_move_of_a_slab_atom_Å": 0.23, "wavenumbers_cm-1": "81i 98 104 179 228 301 459 493 609 917 1506 1861", "structure_Å": "Al1 0.00 0.00 1.40; F2 1.73 -1.72 1.86; H3 -1.60 0.91 1.73; H4 0.37 0.31 2.92; Ti(s) 0.13 -0.39 -1.29; Al(s) 2.21 -1.84 0.21; Al(s) -1.93 -1.80 0.00; Al(s) 2.20 1.04 -0.02; Al(s) -2.13 1.02 0.13"}}, "notes": ["No barrier was sought between the gas and its adsorbed state."], "doubts": ["Some of these results are doubtful; see the notes after them."], "notes_on_the_results": {"doubts": ["AlH2F* is 0.12 eV higher in rev-vdW-DF2 in the lowest pose found with no bond past the usual limit."]}, "run_times": ["a search for a fragment's poses with the learned potential PET-MAD (88 atoms): 183 s on 16 vCPUs (Intel Xeon).", "a search for a step's saddles with the learned potential PET-MAD (88 atoms): 1,099 s on 16 vCPUs (Intel Xeon).", "rev-vdW-DF2 search for a saddle and its ends in our DFT code, with the learned potential PET-MAD choosing the steps, 2 runs (88 atoms): 290 to 456 s each on 16 vCPUs (AMD EPYC).", "rev-vdW-DF2 relaxation of a slab in our DFT code (84 atoms): 24 s on 16 vCPUs (AMD EPYC).", "rev-vdW-DF2 single point on a slab in our DFT code, with a search for lower electronic states, 3 runs (84 to 88 atoms): 22 to 260 s each on 16 vCPUs (AMD EPYC).", "r²SCAN+rVV10 single point on a slab in our DFT code, with a search for lower electronic states, 2 runs (84 to 88 atoms): 85 to 138 s each on 16 vCPUs (AMD EPYC).", "optB88-vdW single point on a slab in our DFT code, with a search for lower electronic states, 2 runs (84 to 88 atoms): 35 to 39 s each on 16 vCPUs (AMD EPYC).", "RPBE single point on a slab in our DFT code, with a search for lower electronic states, 2 runs (84 to 88 atoms): 26 to 116 s each on 16 vCPUs (AMD EPYC, Intel Xeon).", "searches for saddles and their ends with a learned potential, and not DFT (88 atoms): 22 s on one shared H100.", "rev-vdW-DF2 force constants of an adsorbate by finite differences in our DFT code (88 atoms): 286 s on 16 vCPUs (AMD EPYC)."]}